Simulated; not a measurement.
{"series": "insertion in a surface bond, as the crystal changes (reaction: GaCH₃(g) + H* → GaH(CH₃)*; face: (0001); cover of the other sites: H)", "what_changes": "the crystal", "about": "These values are gathered from the members' own records, and the series may have further members that aren't given here. A pair of members is compared in the methods that have both. The methods disagree on it if two put it in opposite orders, each by more than any stated margin, and it's otherwise too close to tell if one is within that margin. Signs are counted likewise. A percentage is null where the mean size is within the margin. Agreement between methods doesn't show that they're right.", "quantities": [{"quantity": "the barrier from the lowest earlier minimum on the surface to the saddle, in eV", "methods_and_checks": ["Plane-wave PAW DFT on slabs in the DFT code, with no zero-point terms. A learned potential proposed the structures, r²SCAN+rVV10 converged them, and any other method is a single point on those. This sort of step hasn't been checked against measurements. Where 17 of our saddles' energies from the gas were set against experiments, mostly for small molecules on silicon and metals, r²SCAN+rVV10 was off by 0.38 eV on average (70% of their mean size), and too low in 16. On the same structures the error was 0.30 eV (55%) in rev-vdW-DF2, 0.28 eV (51%) in RPBE. RPBE has no dispersion term, so can put a state that dispersion binds, as it does a large adsorbed molecule, far too high. The methods' agreement is therefore also counted without it."], "members": [{"member": "AlN, at a surface Al atom, with one top atom in four uncovered", "note": "Its own record lists a doubt. Its saddle is very loose, or another motion's.", "r²SCAN+rVV10": 1.43, "HSE06-D3(BJ)": 1.49, "rev-vdW-DF2": 1.41, "RPBE": 1.41, "ωB97M-V": 1.58}, {"member": "GaN, at a surface Ga atom, with one top atom in four uncovered", "note": "Its own record lists a doubt.", "r²SCAN+rVV10": 1.51, "HSE06-D3(BJ)": 1.55, "rev-vdW-DF2": 1.39, "RPBE": 1.36, "ωB97M-V": 1.69}, {"member": "InN, at a surface In atom, with one top atom in four uncovered", "r²SCAN+rVV10": 0.96, "HSE06-D3(BJ)": 1.0, "rev-vdW-DF2": 0.87, "RPBE": 0.87}], "agreement": {"margin": 0.03, "all methods but RPBE": {"on_each_member's_sign": {"agree": 3, "disagree": 0}, "on_each_pair's_order": {"agree": 2, "disagree": 0, "too_close_to_tell": 1}}, "all methods": {"on_each_member's_sign": {"agree": 3, "disagree": 0}, "on_each_pair's_order": {"agree": 2, "disagree": 1}}, "HSE06-D3(BJ) against r²SCAN+rVV10": {"on_each_member's_sign": {"agree": 3, "disagree": 0}, "on_each_pair's_order": {"agree": 3, "disagree": 0}, "mean_difference": 0.0467, "mean_absolute_difference_as_percent_of_the_mean_size": 3.6, "mean_absolute_difference_in_changes_between_members_as_percent_of_their_mean_size": 3.6}, "rev-vdW-DF2 against r²SCAN+rVV10": {"on_each_member's_sign": {"agree": 3, "disagree": 0}, "on_each_pair's_order": {"agree": 2, "disagree": 0, "too_close_to_tell": 1}, "mean_difference": -0.0767, "mean_absolute_difference_as_percent_of_the_mean_size": 5.9, "mean_absolute_difference_in_changes_between_members_as_percent_of_their_mean_size": 18.2}, "ωB97M-V against r²SCAN+rVV10": {"on_each_member's_sign": {"agree": 2, "disagree": 0}, "on_each_pair's_order": {"agree": 1, "disagree": 0}, "mean_difference": 0.165, "mean_absolute_difference_as_percent_of_the_mean_size": 11.2, "mean_absolute_difference_in_changes_between_members_as_percent_of_their_mean_size": 37.5}, "RPBE against r²SCAN+rVV10": {"on_each_member's_sign": {"agree": 3, "disagree": 0}, "on_each_pair's_order": {"agree": 2, "disagree": 1}, "mean_difference": -0.0867, "mean_absolute_difference_as_percent_of_the_mean_size": 6.7, "mean_absolute_difference_in_changes_between_members_as_percent_of_their_mean_size": 23.6}}}, {"quantity": "the largest rise on the whole way from the reactants to the products, any desorption included, in eV", "methods_and_checks": ["Plane-wave PAW DFT on slabs in the DFT code, with no zero-point terms. A learned potential proposed the structures, r²SCAN+rVV10 converged them, and any other method is a single point on those. This sort of step hasn't been checked against measurements. Where 17 of our saddles' energies from the gas were set against experiments, mostly for small molecules on silicon and metals, r²SCAN+rVV10 was off by 0.38 eV on average (70% of their mean size), and too low in 16. On the same structures the error was 0.30 eV (55%) in rev-vdW-DF2, 0.28 eV (51%) in RPBE. RPBE has no dispersion term, so can put a state that dispersion binds, as it does a large adsorbed molecule, far too high. The methods' agreement is therefore also counted without it."], "members": [{"member": "AlN, at a surface Al atom, with one top atom in four uncovered", "note": "Its own record lists a doubt. Its saddle is very loose, or another motion's.", "r²SCAN+rVV10": 1.43, "HSE06-D3(BJ)": 1.49, "rev-vdW-DF2": 1.41, "RPBE": 1.41, "ωB97M-V": 1.58}, {"member": "GaN, at a surface Ga atom, with one top atom in four uncovered", "note": "Its own record lists a doubt.", "r²SCAN+rVV10": 1.51, "HSE06-D3(BJ)": 1.55, "rev-vdW-DF2": 1.39, "RPBE": 1.36, "ωB97M-V": 1.69}, {"member": "InN, at a surface In atom, with one top atom in four uncovered", "r²SCAN+rVV10": 0.96, "HSE06-D3(BJ)": 1.0, "rev-vdW-DF2": 0.87, "RPBE": 0.87}], "agreement": {"margin": 0.03, "all methods but RPBE": {"on_each_member's_sign": {"agree": 3, "disagree": 0}, "on_each_pair's_order": {"agree": 2, "disagree": 0, "too_close_to_tell": 1}}, "all methods": {"on_each_member's_sign": {"agree": 3, "disagree": 0}, "on_each_pair's_order": {"agree": 2, "disagree": 1}}, "HSE06-D3(BJ) against r²SCAN+rVV10": {"on_each_member's_sign": {"agree": 3, "disagree": 0}, "on_each_pair's_order": {"agree": 3, "disagree": 0}, "mean_difference": 0.0467, "mean_absolute_difference_as_percent_of_the_mean_size": 3.6, "mean_absolute_difference_in_changes_between_members_as_percent_of_their_mean_size": 3.6}, "rev-vdW-DF2 against r²SCAN+rVV10": {"on_each_member's_sign": {"agree": 3, "disagree": 0}, "on_each_pair's_order": {"agree": 2, "disagree": 0, "too_close_to_tell": 1}, "mean_difference": -0.0767, "mean_absolute_difference_as_percent_of_the_mean_size": 5.9, "mean_absolute_difference_in_changes_between_members_as_percent_of_their_mean_size": 18.2}, "ωB97M-V against r²SCAN+rVV10": {"on_each_member's_sign": {"agree": 2, "disagree": 0}, "on_each_pair's_order": {"agree": 1, "disagree": 0}, "mean_difference": 0.165, "mean_absolute_difference_as_percent_of_the_mean_size": 11.2, "mean_absolute_difference_in_changes_between_members_as_percent_of_their_mean_size": 37.5}, "RPBE against r²SCAN+rVV10": {"on_each_member's_sign": {"agree": 3, "disagree": 0}, "on_each_pair's_order": {"agree": 2, "disagree": 1}, "mean_difference": -0.0867, "mean_absolute_difference_as_percent_of_the_mean_size": 6.7, "mean_absolute_difference_in_changes_between_members_as_percent_of_their_mean_size": 23.6}}}, {"quantity": "the saddle's energy from the gas, in eV", "methods_and_checks": ["Plane-wave PAW DFT on slabs in the DFT code, with no zero-point terms. A learned potential proposed the structures, r²SCAN+rVV10 converged them, and any other method is a single point on those. This sort of step hasn't been checked against measurements. Where 17 of our saddles' energies from the gas were set against experiments, mostly for small molecules on silicon and metals, r²SCAN+rVV10 was off by 0.38 eV on average (70% of their mean size), and too low in 16. On the same structures the error was 0.30 eV (55%) in rev-vdW-DF2, 0.28 eV (51%) in RPBE. RPBE has no dispersion term, so can put a state that dispersion binds, as it does a large adsorbed molecule, far too high. The methods' agreement is therefore also counted without it."], "members": [{"member": "AlN, at a surface Al atom, with one top atom in four uncovered", "note": "Its own record lists a doubt. Its saddle is very loose, or another motion's.", "r²SCAN+rVV10": -1.5, "HSE06-D3(BJ)": -1.5, "rev-vdW-DF2": -1.12, "RPBE": -0.65, "ωB97M-V": -1.07}, {"member": "GaN, at a surface Ga atom, with one top atom in four uncovered", "note": "Its own record lists a doubt.", "r²SCAN+rVV10": -0.99, "HSE06-D3(BJ)": -0.96, "rev-vdW-DF2": -0.7, "RPBE": -0.2, "ωB97M-V": -0.5}, {"member": "InN, at a surface In atom, with one top atom in four uncovered", "r²SCAN+rVV10": -1.64, "HSE06-D3(BJ)": -1.56, "rev-vdW-DF2": -1.29, "RPBE": -0.79}], "agreement": {"margin": 0.03, "all methods but RPBE": {"on_each_member's_sign": {"agree": 3, "disagree": 0}, "on_each_pair's_order": {"agree": 3, "disagree": 0}}, "all methods": {"on_each_member's_sign": {"agree": 3, "disagree": 0}, "on_each_pair's_order": {"agree": 3, "disagree": 0}}, "HSE06-D3(BJ) against r²SCAN+rVV10": {"on_each_member's_sign": {"agree": 3, "disagree": 0}, "on_each_pair's_order": {"agree": 3, "disagree": 0}, "mean_difference": 0.0367, "mean_absolute_difference_as_percent_of_the_mean_size": 2.7, "mean_absolute_difference_in_changes_between_members_as_percent_of_their_mean_size": 12.3}, "rev-vdW-DF2 against r²SCAN+rVV10": {"on_each_member's_sign": {"agree": 3, "disagree": 0}, "on_each_pair's_order": {"agree": 3, "disagree": 0}, "mean_difference": 0.34, "mean_absolute_difference_as_percent_of_the_mean_size": 24.7, "mean_absolute_difference_in_changes_between_members_as_percent_of_their_mean_size": 13.8}, "ωB97M-V against r²SCAN+rVV10": {"on_each_member's_sign": {"agree": 2, "disagree": 0}, "on_each_pair's_order": {"agree": 1, "disagree": 0}, "mean_difference": 0.46, "mean_absolute_difference_as_percent_of_the_mean_size": 36.9, "mean_absolute_difference_in_changes_between_members_as_percent_of_their_mean_size": 11.8}, "RPBE against r²SCAN+rVV10": {"on_each_member's_sign": {"agree": 3, "disagree": 0}, "on_each_pair's_order": {"agree": 3, "disagree": 0}, "mean_difference": 0.83, "mean_absolute_difference_as_percent_of_the_mean_size": 60.3, "mean_absolute_difference_in_changes_between_members_as_percent_of_their_mean_size": 9.2}}}, {"quantity": "the adsorption energy, in eV", "methods_and_checks": ["Plane-wave PAW DFT on slabs in the DFT code, with no zero-point terms. A learned potential proposed the structures, r²SCAN+rVV10 converged them, and any other method is a single point on those. This sort of step hasn't been checked against measurements. Where 17 of our saddles' energies from the gas were set against experiments, mostly for small molecules on silicon and metals, r²SCAN+rVV10 was off by 0.38 eV on average (70% of their mean size), and too low in 16. On the same structures the error was 0.30 eV (55%) in rev-vdW-DF2, 0.28 eV (51%) in RPBE. RPBE has no dispersion term, so can put a state that dispersion binds, as it does a large adsorbed molecule, far too high. The methods' agreement is therefore also counted without it."], "members": [{"member": "AlN, at a surface Al atom, with one top atom in four uncovered", "note": "Its own record lists a doubt.", "r²SCAN+rVV10": -2.94, "HSE06-D3(BJ)": -2.99, "rev-vdW-DF2": -2.53, "RPBE": -2.06, "ωB97M-V": -2.64}, {"member": "GaN, at a surface Ga atom, with one top atom in four uncovered", "note": "Its own record lists a doubt.", "r²SCAN+rVV10": -2.5, "HSE06-D3(BJ)": -2.51, "rev-vdW-DF2": -2.09, "RPBE": -1.56, "ωB97M-V": -2.19}, {"member": "InN, at a surface In atom, with one top atom in four uncovered", "r²SCAN+rVV10": -2.6, "HSE06-D3(BJ)": -2.56, "rev-vdW-DF2": -2.15, "RPBE": -1.66}], "agreement": {"margin": 0.03, "all methods but RPBE": {"on_each_member's_sign": {"agree": 3, "disagree": 0}, "on_each_pair's_order": {"agree": 3, "disagree": 0}}, "all methods": {"on_each_member's_sign": {"agree": 3, "disagree": 0}, "on_each_pair's_order": {"agree": 3, "disagree": 0}}, "HSE06-D3(BJ) against r²SCAN+rVV10": {"on_each_member's_sign": {"agree": 3, "disagree": 0}, "on_each_pair's_order": {"agree": 3, "disagree": 0}, "mean_difference": -0.00667, "mean_absolute_difference_as_percent_of_the_mean_size": 1.2, "mean_absolute_difference_in_changes_between_members_as_percent_of_their_mean_size": 20.5}, "rev-vdW-DF2 against r²SCAN+rVV10": {"on_each_member's_sign": {"agree": 3, "disagree": 0}, "on_each_pair's_order": {"agree": 3, "disagree": 0}, "mean_difference": 0.423, "mean_absolute_difference_as_percent_of_the_mean_size": 15.8, "mean_absolute_difference_in_changes_between_members_as_percent_of_their_mean_size": 9.1}, "ωB97M-V against r²SCAN+rVV10": {"on_each_member's_sign": {"agree": 2, "disagree": 0}, "on_each_pair's_order": {"agree": 1, "disagree": 0}, "mean_difference": 0.305, "mean_absolute_difference_as_percent_of_the_mean_size": 11.2, "mean_absolute_difference_in_changes_between_members_as_percent_of_their_mean_size": 2.3}, "RPBE against r²SCAN+rVV10": {"on_each_member's_sign": {"agree": 3, "disagree": 0}, "on_each_pair's_order": {"agree": 3, "disagree": 0}, "mean_difference": 0.92, "mean_absolute_difference_as_percent_of_the_mean_size": 34.3, "mean_absolute_difference_in_changes_between_members_as_percent_of_their_mean_size": 13.6}}}]}